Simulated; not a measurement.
{"material": "amorphous LaAlO₃", "defect": "Ta in place of La", "method": "These results are calculated by density functional theory, in the hybrid HSE06 unless a key names another functional. The film is modelled by 6 periodic cells, with no surface, which were chosen from 8 for a low energy and a wide gap. First the learned potential PET-MAD-S 1.6 quenched them from the melt at about 60 K/ps, with springs to keep hot anions from pairing. r²SCAN then aged each by keeping whichever of over 100 local disturbances lowered it, and r²SCAN+rVV10 relaxed it to zero stress. Plain r²SCAN then relaxed its atoms once more. Each site is a random La atom of a cell. The film only relaxes about the defect, and isn't melted or annealed with it, so an impurity that was there during growth may be bonded otherwise. Our plane-wave PAW DFT code relaxed each charge at fixed volume and spin, first in r²SCAN (500 eV) from distorted starts and from the neighbouring charges' structures, and then in HSE06 (450 eV) from the best of those, at the k-point (¼, ¼, ¼), with Γ too for the band edges. Spin–orbit coupling and zero-point motion are left out. Charged cells have Kumagai and Oba's correction, and vertical levels that of Gake et al., both in our own code, with the film's dielectric constants from perturbation theory in r²SCAN, at Γ in one to three of its cells. A carrier that is trapped away from the defect gets a point charge of its own, even in a neutral cell. With a distant carrier the correction is rough, and can be off by more than the error stated below.", "known_error": "In our tests, mostly on vacancies, H and main-group guests in oxides and nitrides, a site's thermodynamic level in HSE06 moved by 0.05 eV in VASP at the same structures (root mean square), by 0.2 in a cell four times as large, and by 0.2 with 60% more starts, which moved a mean of six sites by 0.1. Most hardly moved, and a few by 1 eV or more. Those starts moved HSE06's vertical levels by 0.4 eV, and formation energies in both HSE06 and r²SCAN by 0.2, apart from two sites in Si₃N₄. Where we compared them, HSE06's gaps of such cells lay from about 1.5 eV under measured ones (SiO₂ and AlN) to about 1 over (Nb₂O₅), so whether a level near an edge is in a real film's gap isn't settled.", "check_against_measurements": "In HSE06, eleven vertical levels in amorphous oxides were 0.9 eV from measured absorption, photoemission and detrapping energies (root mean square), which misses our bar of 0.6, though an absorption also has the attraction that these leave out. The error in a change was 1.2 eV, against 2.1 for predicting none. HSE06's thermodynamic levels in two silicate glasses failed against redox potentials in melts: under 80% of pairs were in order, and changes were worse than predicting none. A melt compensates each charge and these cells don't, and the errors follow the defect's charge, by about 1 eV for each unit.", "definitions": "A level is the Fermi level at which two relaxed charges are equal in energy, whatever barrier lies between them. A vertical level keeps the atoms of its first charge, and has no attraction between electron and hole. Each method's edges are its own highest filled and lowest empty levels of the same cell with nothing added. They can be tail states, and they and the film's own traps can lie on the miscoordinated atoms that a fast quench leaves. U is the level at which a charge gains an electron less that at which it loses one. It is given only at sites where every carrier is on or beside the defect, and the spin on the Ta changes in both steps with no bond between anions made or broken, so its mean needn't be the difference of the mean levels. A carrier counts as spread if under about half of it lies in a sphere of 15 atoms' volume. So small a cell can't hold a shallow, hydrogen-like state. A state with no unpaired electron is spin-restricted. Each method has its own state of each charge, which is the lowest that it found, except that one with a spread carrier has to be 0.7 eV lower to count, and one with a carrier trapped elsewhere 0.5 eV. Charges that weren't tried can be lower, as the film itself can trap further carriers. A bond is any contact within 0.45 Å of the covalent radii's sum that no third atom bridges at over 80°. But two cations, or two anions, that have two N or O neighbours in common count as bonded only if they share a filled orbital near the gap. Formation energies have the Fermi level at the method's own valence edge, and exchange atoms with bcc Ta and double hcp La. They leave out what the glass itself gained, where undoing the defect shows a gain. If the Ta held all the change, its formal valence would be the charge plus 3.", "charges_tried": ["+2", "+1", "0", "−1"], "sites": 6, "levels": [{"charges": "+2/+1", "above_valence_edge_in_hse06_ev": {"mean": 3.94, "standard_deviation": 0.23, "sites": 6}, "below_conduction_edge_in_hse06_ev": {"mean": 1.32, "standard_deviation": 0.27, "sites": 6}, "above_valence_edge_by_site_in_hse06_ev": [4.14, 3.55, 3.81, 4.02, 3.97, 4.16], "above_valence_edge_in_r2scan_ev": {"mean": 3.19, "standard_deviation": 0.25, "sites": 6}}, {"charges": "+1/0", "above_valence_edge_in_hse06_ev": {"mean": 4.28, "standard_deviation": 0.53, "sites": 6}, "below_conduction_edge_in_hse06_ev": {"mean": 0.98, "standard_deviation": 0.55, "sites": 6}, "above_valence_edge_by_site_in_hse06_ev": [4.78, 3.54, 4.55, 4.15, 3.84, 4.84], "above_valence_edge_in_r2scan_ev": {"mean": 3.54, "standard_deviation": 0.47, "sites": 6}}, {"charges": "0/−1", "above_valence_edge_in_hse06_ev": {"mean": 4.65, "standard_deviation": 0.2, "sites": 6}, "below_conduction_edge_in_hse06_ev": {"mean": 0.62, "standard_deviation": 0.25, "sites": 6}, "above_valence_edge_by_site_in_hse06_ev": [4.54, 4.47, 4.5, 4.59, 4.83, 4.96], "above_valence_edge_where_all_carriers_are_on_or_beside_the_defect_in_hse06_ev": {"mean": 4.67, "standard_deviation": 0.21, "sites": 5}, "above_valence_edge_in_r2scan_ev": {"mean": 3.81, "standard_deviation": 0.18, "sites": 6}, "notes_on_hse06": ["At 1 of the 6 sites a carrier lies mainly on the film's atoms beyond the defect's first neighbours at charge −1, in a trap that the film has anyway or that the defect made."]}, {"charges": "+2/0", "above_valence_edge_in_hse06_ev": {"mean": 4.11, "standard_deviation": 0.36, "sites": 6}, "below_conduction_edge_in_hse06_ev": {"mean": 1.15, "standard_deviation": 0.39, "sites": 6}, "above_valence_edge_by_site_in_hse06_ev": [4.46, 3.55, 4.18, 4.09, 3.91, 4.5], "above_valence_edge_in_r2scan_ev": {"mean": 3.36, "standard_deviation": 0.35, "sites": 6}}, {"charges": "+1/−1", "above_valence_edge_in_hse06_ev": {"mean": 4.47, "standard_deviation": 0.31, "sites": 6}, "below_conduction_edge_in_hse06_ev": {"mean": 0.8, "standard_deviation": 0.34, "sites": 6}, "above_valence_edge_by_site_in_hse06_ev": [4.66, 4.0, 4.53, 4.37, 4.33, 4.9], "above_valence_edge_where_all_carriers_are_on_or_beside_the_defect_in_hse06_ev": {"mean": 4.43, "standard_deviation": 0.33, "sites": 5}, "above_valence_edge_in_r2scan_ev": {"mean": 3.67, "standard_deviation": 0.27, "sites": 6}, "notes_on_hse06": ["At 1 of the 6 sites a carrier lies mainly on the film's atoms beyond the defect's first neighbours at charge −1, in a trap that the film has anyway or that the defect made."]}], "vertical_levels": [{"from_charge": "+2", "to_charge": "+1", "above_valence_edge_in_hse06_ev": {"mean": 5.06, "standard_deviation": 0.21, "sites": 3}, "below_conduction_edge_in_hse06_ev": {"mean": 0.21, "standard_deviation": 0.28, "sites": 3}, "above_valence_edge_by_site_in_hse06_ev": [null, 4.93, 4.94, null, null, 5.31], "notes_on_hse06": ["At 3 of the 6 sites there is no value, as a carrier lay away from the defect, the orbital nearest the gap wasn't the defect's, the changed state wasn't found on it, or a calculation failed. The mean leaves such sites out.", "At 1 of the 6 sites it lies within the conduction band."]}, {"from_charge": "+1", "to_charge": "+2", "above_valence_edge_in_hse06_ev": {"mean": 2.43, "standard_deviation": 0.45, "sites": 6}, "below_conduction_edge_in_hse06_ev": {"mean": 2.84, "standard_deviation": 0.46, "sites": 6}, "above_valence_edge_by_site_in_hse06_ev": [2.79, 2.08, 2.63, 2.47, 1.71, 2.9]}, {"from_charge": "+1", "to_charge": "0", "above_valence_edge_in_hse06_ev": {"mean": 5.41, "standard_deviation": 0.26, "sites": 3}, "below_conduction_edge_in_hse06_ev": {"mean": -0.14, "standard_deviation": 0.19, "sites": 3}, "above_valence_edge_by_site_in_hse06_ev": [null, 5.48, 5.62, null, 5.12, null], "notes_on_hse06": ["At 3 of the 6 sites there is no value, as a carrier lay away from the defect, the orbital nearest the gap wasn't the defect's, the changed state wasn't found on it, or a calculation failed. The mean leaves such sites out.", "At 2 of the 6 sites it lies within the conduction band."]}, {"from_charge": "0", "to_charge": "+1", "above_valence_edge_in_hse06_ev": {"mean": 2.92, "standard_deviation": 0.72, "sites": 6}, "below_conduction_edge_in_hse06_ev": {"mean": 2.34, "standard_deviation": 0.75, "sites": 6}, "above_valence_edge_by_site_in_hse06_ev": [3.62, 1.91, 3.4, 2.43, 2.56, 3.62]}, {"from_charge": "0", "to_charge": "−1", "above_valence_edge_in_hse06_ev": {"mean": 5.65, "sites": 1}, "below_conduction_edge_in_hse06_ev": {"mean": -0.35, "sites": 1}, "above_valence_edge_by_site_in_hse06_ev": [null, 5.65, null, null, null, null], "notes_on_hse06": ["At 5 of the 6 sites there is no value, as a carrier lay away from the defect, the orbital nearest the gap wasn't the defect's, the changed state wasn't found on it, or a calculation failed. The mean leaves such sites out.", "At 1 of the 6 sites it lies within the conduction band."]}, {"from_charge": "−1", "to_charge": "0", "above_valence_edge_in_hse06_ev": {"mean": 3.54, "standard_deviation": 0.3, "sites": 5}, "below_conduction_edge_in_hse06_ev": {"mean": 1.74, "standard_deviation": 0.37, "sites": 5}, "above_valence_edge_by_site_in_hse06_ev": [null, 3.3, 3.51, 3.22, 3.73, 3.93], "notes_on_hse06": ["At 1 of the 6 sites there is no value, as a carrier lay away from the defect, the orbital nearest the gap wasn't the defect's, the changed state wasn't found on it, or a calculation failed. The mean leaves such sites out."]}], "u_by_charge_in_hse06_ev": {"+1": {"mean": 0.34, "standard_deviation": 0.39, "sites": 6}, "0": {"mean": 0.49, "standard_deviation": 0.47, "sites": 5}}, "states_in_hse06": [{"charge": "+2", "sites_where_it_is_the_lowest_of_the_charges_tried_somewhere_in_the_gap": 6, "sites_by_unpaired_electrons": {"0": 6}, "bonds_of_the_added_Ta": {"O": {"mean_number": 6.2, "mean_length_angstrom": 2.05}}, "formation_energy_in_r2scan_ev": {"mean": -1.94, "standard_deviation": 0.9, "sites": 6}}, {"charge": "+1", "sites_by_where_its_carriers_lie": {"on or beside the defect": 6}, "sites_where_it_is_the_lowest_of_the_charges_tried_somewhere_in_the_gap": 4, "sites_by_unpaired_electrons": {"1": 6}, "sites_by_element_with_most_spin": {"Ta": 6}, "spin_on_the_added_Ta_where_the_state_has_unpaired_electrons": {"mean": 0.68, "standard_deviation": 0.03, "sites": 6}, "bonds_of_the_added_Ta": {"O": {"mean_number": 6.0, "mean_length_angstrom": 2.11}}, "formation_energy_in_r2scan_ev": {"mean": 1.25, "standard_deviation": 0.65, "sites": 6}}, {"charge": "0", "sites_by_where_its_carriers_lie": {"on or beside the defect": 6}, "sites_where_it_is_the_lowest_of_the_charges_tried_somewhere_in_the_gap": 4, "sites_by_unpaired_electrons": {"2": 3, "0": 3}, "sites_by_element_with_most_spin": {"Ta": 3}, "spin_on_the_added_Ta_where_the_state_has_unpaired_electrons": {"mean": 1.3, "standard_deviation": 0.12, "sites": 3}, "bonds_of_the_added_Ta": {"O": {"mean_number": 5.3, "mean_length_angstrom": 2.12}}, "formation_energy_in_r2scan_ev": {"mean": 4.78, "standard_deviation": 0.51, "sites": 6}}, {"charge": "−1", "sites_by_where_its_carriers_lie": {"on or beside the defect": 5, "some trapped elsewhere in the film": 1}, "sites_where_it_is_the_lowest_of_the_charges_tried_somewhere_in_the_gap": 6, "sites_by_unpaired_electrons": {"1": 6}, "sites_by_element_with_most_spin": {"Ta": 6}, "the_guests_spin_and_bonds_are_of": "the 5 of these sites with no carrier elsewhere", "spin_on_the_added_Ta_where_the_state_has_unpaired_electrons": {"mean": 0.63, "standard_deviation": 0.06, "sites": 5}, "bonds_of_the_added_Ta": {"O": {"mean_number": 4.4, "mean_length_angstrom": 2.07}, "La": {"mean_number": 0.4, "mean_length_angstrom": 3.39}, "Al": {"mean_number": 0.2, "mean_length_angstrom": 2.78}}, "formation_energy_in_r2scan_ev": {"mean": 8.59, "standard_deviation": 0.42, "sites": 6}}], "film": {"cells": 6, "atoms_in_a_cell": {"Al": 21, "La": 21, "O": 63}, "atoms_of_all_its_cells_by_number_of_bonds_in_r2scan": {"Al": {"4": 109, "5": 17}, "La": {"5": 3, "6": 33, "7": 62, "8": 23, "9": 5}, "O": {"3": 127, "4": 239, "5": 12}}, "density_in_r2scan_rvv10_g_per_cm3": 4.96, "static_dielectric_constant_in_r2scan": 16.1, "electronic_dielectric_constant_in_r2scan": 3.51, "gap_in_hse06_ev": 5.27, "gap_in_r2scan_ev": 4.18, "cells_found_to_trap_one_hole_stably_with_nothing_added_in_hse06": "6 of 6", "level_of_that_hole_above_valence_edge_in_hse06_ev": {"mean": 0.91, "standard_deviation": 0.12, "sites": 6}, "cells_found_to_trap_one_electron_stably_with_nothing_added_in_hse06": "6 of 6", "level_of_that_electron_above_valence_edge_in_hse06_ev": {"mean": 4.81, "standard_deviation": 0.15, "sites": 6}}, "run_times": ["a batch of r²SCAN relaxations in our DFT code, 125 runs (105 atoms): 17 to 1,288 s each on 16 vCPUs (AMD EPYC, Intel Xeon).", "a batch of r²SCAN single points in our DFT code, 6 runs (105 atoms): 11 to 14 s each on 16 vCPUs (AMD EPYC).", "a batch of HSE06 relaxations in our DFT code, 44 runs (105 atoms): 91 to 3,561 s each on 16 vCPUs (AMD EPYC).", "a batch of HSE06 single points in our DFT code, 12 runs (105 atoms): 31 to 1,342 s each on 16 vCPUs (AMD EPYC)."]}